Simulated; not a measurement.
{"formula": "Gd3FeAlS7", "space_group": "P6_3", "property": "Raman spectrum", "method": {"name": "harmonic modes at Γ, from force constants by displacements in r²SCAN", "program": "The DFT code, with our own scripts for the modes and their symmetries", "known_error": "In our tests on 11 magnets with a gap, ten of them with a U, half of 62 measured Raman lines were met within 1.2%, and nine in ten within 3.8%."}, "notes": ["Only a few kinds of bond are examined in naming a mode's motion, so it may also stretch others.", "The magnetic order has less symmetry than the atoms, and the modes are averaged over its domains, so any splitting that it causes is left out.", "Scattering by magnons is left out.", "The remaining notes are on the crystal's structure and ground state.", "r²SCAN can choose the wrong magnetic order, or give one to a crystal that really has none."], "caution": "Some of these results are doubtful; see the notes after them.", "structure": {"cell": {"a": 9.702, "c": 6.155}, "sites": [["Gd", "6c", 0.1531, 0.3773, 0], ["Fe", "2a", 0, 0, 0.3249], ["Al", "2b", "1/3", "2/3", 0.4238], ["S", "2b", "1/3", "2/3", 0.7859], ["S", "6c", 0.0924, 0.5706, 0.2719], ["S", "6c", 0.1, 0.2357, 0.5839]], "relaxed_in": "r²SCAN", "starting_structure": "a calculated one from the Open Quantum Materials Database"}, "values": {"lines_allowed_by_symmetry": 34, "strongest_line_cm-1": null, "strongest_line_percent_of_area": null, "strongest_line_efficiency_1e-9_per_cm_per_sr": null, "total_efficiency_1e-9_per_cm_per_sr": null, "lines": [{"frequency_cm-1": 48, "symmetry": "A", "kinetic_energy_and_motion": "Gd 88%"}, {"frequency_cm-1": 69, "symmetry": "E2", "kinetic_energy_and_motion": "Gd 88%"}, {"frequency_cm-1": 77, "symmetry": "E1", "kinetic_energy_and_motion": "Gd 93%"}, {"frequency_cm-1": 84, "symmetry": "E2", "kinetic_energy_and_motion": "Gd 89%"}, {"frequency_cm-1": 89, "symmetry": "E1", "kinetic_energy_and_motion": "Gd 73%, Fe 20%"}, {"frequency_cm-1": 91, "symmetry": "E2", "kinetic_energy_and_motion": "Gd 88%"}, {"frequency_cm-1": 96, "symmetry": "A", "kinetic_energy_and_motion": "Fe 62%, S 22%"}, {"frequency_cm-1": 115, "symmetry": "E2", "kinetic_energy_and_motion": "Fe 86%"}, {"frequency_cm-1": 121, "symmetry": "E1", "kinetic_energy_and_motion": "S 37%, Fe 36%, Gd 23%"}, {"frequency_cm-1": 141, "symmetry": "E1", "kinetic_energy_and_motion": "S 50%, Gd 27%, Al 22%"}, {"frequency_cm-1": 149, "symmetry": "E2", "kinetic_energy_and_motion": "S 58%, Al 33%"}, {"frequency_cm-1": 155, "symmetry": "A", "kinetic_energy_and_motion": "Gd 85%"}, {"frequency_cm-1": 163, "symmetry": "A", "kinetic_energy_and_motion": "S 71%, Gd 20%"}, {"frequency_cm-1": 178, "symmetry": "E1", "kinetic_energy_and_motion": "S 84%"}, {"frequency_cm-1": 182, "symmetry": "A", "kinetic_energy_and_motion": "S 66%, Fe 18%"}, {"frequency_cm-1": 188, "symmetry": "E2", "kinetic_energy_and_motion": "S 92%"}, {"frequency_cm-1": 199, "symmetry": "A", "kinetic_energy_and_motion": "S 86%"}, {"frequency_cm-1": 199, "symmetry": "E1", "kinetic_energy_and_motion": "S 71%, Fe 21%"}, {"frequency_cm-1": 203, "symmetry": "E2", "kinetic_energy_and_motion": "S 87%"}, {"frequency_cm-1": 223, "symmetry": "A", "kinetic_energy_and_motion": "S 90%"}, {"frequency_cm-1": 223, "symmetry": "E1", "kinetic_energy_and_motion": "S 93%"}, {"frequency_cm-1": 230, "symmetry": "E2", "kinetic_energy_and_motion": "S 95%"}, {"frequency_cm-1": 240, "symmetry": "E1", "kinetic_energy_and_motion": "S 95%"}, {"frequency_cm-1": 240, "symmetry": "E2", "kinetic_energy_and_motion": "S 93%"}, {"frequency_cm-1": 258, "symmetry": "E2", "kinetic_energy_and_motion": "S 94%"}, {"frequency_cm-1": 265, "symmetry": "E1", "kinetic_energy_and_motion": "S 92%"}, {"frequency_cm-1": 267, "symmetry": "A", "kinetic_energy_and_motion": "S 81%, Al 18%"}, {"frequency_cm-1": 281, "symmetry": "E2", "kinetic_energy_and_motion": "S 98%"}, {"frequency_cm-1": 291, "symmetry": "A", "kinetic_energy_and_motion": "S 96%"}, {"frequency_cm-1": 292, "symmetry": "E1", "kinetic_energy_and_motion": "S 94%"}, {"frequency_cm-1": 361, "symmetry": "A", "kinetic_energy_and_motion": "S 99%"}, {"frequency_cm-1": 438, "symmetry": "E1", "kinetic_energy_and_motion": "Al 56%, S 43%; stretches Al–S"}, {"frequency_cm-1": 452, "symmetry": "E2", "kinetic_energy_and_motion": "Al 57%, S 43%; stretches Al–S"}, {"frequency_cm-1": 476, "symmetry": "A", "kinetic_energy_and_motion": "Al 60%, S 40%; stretches Al–S"}], "optical_modes_by_where_symmetry_allows_them": {"Raman": "12E2", "Raman and infrared": "11A + 11E1", "neither Raman nor infrared": "12B"}}, "ground_state": {"method": "r²SCAN", "program": "dft", "energy_above_hull_meV_per_atom": 8, "magnetic_order": "ferrimagnetic", "kind_of_order_is_decided_in_this_method": false}, "notes_on_the_results": {"notes": ["Those differ slightly, which adds to the error of any difference between the runs, and can by itself fail a check.", "The lines' areas aren't calculated. The DFT code gives a magnet's only in a GGA, and in PBEsol without a U this one has no gap, or almost none.", "A separate calculation of its harmonic spectrum, by frozen waves, found no imaginary mode at its own wavevectors.", "The remaining notes are on the crystal's structure and ground state.", "The magnetic order is undecided, since the lowest states are too close to rank with confidence.", "In its magnetic order, a distortion strains the crystal by up to 0.4% and shifts atoms by up to 0.03 Å, which is averaged out in the structure that is given.", "Without a U, the gap in r²SCAN of a compound with moments on an open d shell can be several times too narrow."]}, "run_times": {"this_property": ["r²SCAN finite-difference Γ-point phonons with their ground state (24 atoms, 60 k-points, spin-polarised): 1.8 h on 16 vCPUs (AMD EPYC).", "r²SCAN finite-difference Γ-point phonons with their ground state (24 atoms, 200 k-points, spin-polarised): 18 h on 16 vCPUs (Intel Xeon).", "PBEsol single point (24 atoms, 24 k-points, spin-polarised): 33 s on 16 vCPUs (Intel Xeon).", "Together these used 318 vCPU-hours."]}}